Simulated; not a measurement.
{"step": "MoBr4* → MoBr3* + Br*", "covered_by": "Si*, 12 in the cell, or 10.7 a nm²", "face": "Mo(110)", "about": "Part of a network of reactions for the thermal atomic layer deposition of Mo on itself. The slab was cut from the crystal at rev-vdW-DF2's lattice (a = 3.149 Å), and is 6.7 Å thick, with its lowest 50% of atoms held. In rev-vdW-DF2's tests of this slab with Cl, CO and an adatom, a finer k-mesh than the energies' moved an energy of adsorption by up to 0.03 eV (1.5%), a wider cell (where the site was the same) by 0.02 eV (0.8%), and more held layers by 0.02 eV (0.9%), where the percentages are of those energies' mean size. ", "method": "Plane-wave PAW DFT in our DFT code. rev-vdW-DF2 made the structures and vibrations, from starts that learned potentials proposed, and r²SCAN+rVV10, optB88-vdW and RPBE are single points on those structures. optB88-vdW is close kin to rev-vdW-DF2, so their agreement shows little. RPBE has no dispersion, so it binds large fragments too weakly, to the slab and to each other. A star marks what is adsorbed. Energies are electronic, with no zero-point energy unless they say so. PET-MAD ran with D3 dispersion. The slab is Mo64, with its lowest 32 atoms held, in a cell of 1.12 nm² by 25 Å, with a dipole correction. Its k-mesh is 2×2 shifted for structures and 3×3 for energies, which are extrapolated from a Gaussian smearing of 0.2 eV. Each energy had a search for lower electronic states. rev-vdW-DF2's also tested for a magnet, and the other methods have spin only where it found one. In a bond or a structure the slab's atoms are marked (s) and the layer's (l), and z is from the slab's highest atom under the layer alone. Atoms count as bonded within 1.22 times the sum of their covalent radii plus 0.1 Å, and hollows of different stacking aren't told apart. Wavenumbers are with the slab held still, so by the reduced mass the stretch of a bond to one of its atoms is too low, by up to about half where that atom is much the lighter. The layer is held still too, so the stretch of a heavy atom's bond to one of its light atoms can be several times too low. The layer serves as the surface. Its atoms stay near their places in the lowest arrangement found in which all touch the slab, and none of the slab's moves by over about 1.8 Å. Each energy is taken against that layer alone. Whatever the equation names is added to the whole layer. Whether such a layer would form, or last at a process's temperature, isn't tested here. Each reactant and product is at its lowest found, in a cell of its own with the whole layer.", "the_layer_alone_in_rev-vdW-DF2": {"copies_by_their_bonds": {"Si to 4 Mo": 8, "Si to 3 Mo": 4}, "contacts_of_bonding_length_between_copies": {"Si–Si": 12}}, "search": "The learned potential PET-MAD began 18 scans and 40 guesses with the bonds half made, and refined the lowest. DFT tried 4 of its lowest paths, and a lower one may exist. Moves between sites are taken to be faster than the step.", "known_errors": ["Against 15 barriers of small molecules on Ru, Rh, Ir and NiAl, derived from measurements (three are those of functionals that match molecular beams, one of them RPBE), the mean absolute error was 0.41 eV (46% of the mean size) in rev-vdW-DF2, 0.50 (55%) in r²SCAN+rVV10, 0.35 (39%) in optB88-vdW and 0.16 (18%) in RPBE. On average rev-vdW-DF2 put the 7 from the gas 0.56 eV (77%) too low, the 5 splittings on the surface 0.29 eV (31%) too low and the 3 recombinations 0.28 eV (22%) too high. In rev-vdW-DF2, 29 differences between them of over 0.2 eV (0.87 on average) were 58% off, and 86% had the right sign. So rev-vdW-DF2 missed our pass mark (0.2 eV and 25%, with differences under 50% off and 85% right in sign). RPBE met it. Trends between faces are barely tested. No measured case had a halogen, a precursor or a large ligand, or was on Mo or a silicide.", "In all 26 whole reactions that were checked against tabulated enthalpies (of metal halides, carbonyls and RuO₄), all four methods put the way from the gaseous precursor to the film too far uphill, by a mean 1.6 to 1.9 eV a molecule (47% to 57% of the mean size). Their spread doesn't show this error, and how it's shared among the steps is unknown.", "That check is of clean faces. Among spectators only two values were checked, water's binding among O on Ru and CO's barrier to burning among O on Rh (with 0.44 of a layer, against the measured 0.5), and the mean absolute error was 0.18 eV (20% of the mean size) in rev-vdW-DF2, 0.33 (37%) in r²SCAN+rVV10, 0.18 (21%) in optB88-vdW and 0.27 (30%) in RPBE. These are too few for a pass.", "A lower arrangement may exist. A fragment that is no step's reactant has seldom had such a start.", "Of 161 random states and tops on covered faces, a search twice as long from another seed found one lower by over 0.1 eV for 29 (18%), by 1.12 eV at most, and only a higher one for 25. It found one for 1 of the 2 that had none.", "In 14 random cases with no spin in the narrower cells, VASP's r²SCAN+rVV10 gave the saddles' heights over their two ends within 0.008 eV of this program's on average (1.0% of their mean size), and 0.04 eV at worst."], "outcome": "In DFT a rough band between a minimum of the reactants and one of the products showed no saddle above both, so the top is the highest minimum on it.", "top_above_the_reactants_eV": {"covered": {"rev-vdW-DF2": 0.11, "r²SCAN+rVV10": -0.01, "optB88-vdW": 0.1, "RPBE": 0.12, "range": "0.13 eV, of values near zero (0.12 eV without RPBE)"}}, "top_above_the_free_molecule_eV": {"covered": {"rev-vdW-DF2": -2.45, "r²SCAN+rVV10": -2.59, "optB88-vdW": -2.35, "RPBE": -0.79, "range": "1.80 eV, 88% of their mean size (0.24 eV without RPBE)", "signs": "agree"}}, "rates": {"about": "By transition-state theory, at kT/h over the highest in free energy of the top and the two sides, with no tunnelling, diffusion or count of equivalent paths. Where two fragments meet, a constant is per site, and is to be multiplied by both coverages. The adsorbate's atoms vibrate harmonically on a rigid slab, with imaginary modes and those under 50 cm⁻¹ raised to that, which understates the entropy of what is loosely bound. They leave out the layer's own vibrations and the entropy of its arrangements. The products apart have no energy here, so no rise to them is counted.", "°C": [200, 300, 400], "forward": {"rev-vdW-DF2_zero_point_change_to_the_top_eV": 0.0, "rev-vdW-DF2_prefactor_over_the_top_at_300_°C_per_s": "8.9e+12", "log10_rate_constant_per_s": {"rev-vdW-DF2": [11.7, 12.0, 12.2], "r²SCAN+rVV10": [13.0, 13.1, 13.1], "optB88-vdW": [11.8, 12.0, 12.2], "RPBE": [11.6, 11.9, 12.1], "range": [1.4, 1.2, 1.0], "range_without_RPBE": [1.3, 1.1, 0.9]}}, "from_the_gas": {"about": "Of an ideal gas that is trapped at every collision, and then either leaves or takes this step, on 15 sites a nm².", "collisions_per_site_and_s_at_10_Pa": [4000.0, 3600.0, 3300.0], "log10_chance_per_collision": {"rev-vdW-DF2": [0.0, 0.0, 0.0], "r²SCAN+rVV10": [0.0, 0.0, 0.0], "optB88-vdW": [0.0, 0.0, 0.0], "RPBE": [0.0, 0.0, -0.2], "range": [0.0, 0.0, 0.2], "range_without_RPBE": [0.0, 0.0, 0.0]}}}, "in_rev-vdW-DF2": {"apart": {"MoBr4*": "Mo to 1 Mo and 3 Si; Br to 1 Si (×2)"}, "along_the_path": {"before": {"eV_against_the_top_on_the_structures_mesh": 0.0, "parting_Mo1–Br5_Å": 2.92, "bonded": "Mo to 3 Si; Br to 1 Si (×3)"}, "top": {"eV_against_the_top_on_the_structures_mesh": 0.0, "parting_Mo1–Br5_Å": 2.92, "bonded": "Mo to 3 Si; Br to 1 Si (×3)"}, "after": {"eV_against_the_top_on_the_structures_mesh": -0.44, "parting_Mo1–Br5_Å": 4.9, "bonded": "Mo to 3 Si; Br to 1 Si (×2)"}}, "at_the_top": {"bonds_to_the_slab_Å": {"Mo1–Si(l)": [2.46, 2.49, 2.7], "Br3–Si(l)": [2.37], "Br4–Si(l)": [2.67], "Br5–Si(l)": [2.36]}, "own_bonds_Å": {"Mo1–Br2": 2.52, "Mo1–Br3": 2.7, "Mo1–Br4": 2.54, "Mo1–Br5": 2.92}, "bader_charge_e": -1.0, "bader_charges_e": {"Mo1": 0.86, "Br2": -0.44, "Br3": -0.48, "Br4": -0.42, "Br5": -0.52}, "work_function_eV": {"the_layer_alone": 5.19, "with_it": 5.5}, "moment_of_the_cell_μB": 0.72, "wavenumbers_cm-1": "31 36 48 58 67 71 97 101 120 140 143 170 178 206 253", "structure_Å": "Mo1 0.00 0.00 3.57; Br2 0.01 -0.21 6.07; Br3 -0.13 -2.66 4.01; Br4 1.65 1.91 3.87; Br5 -1.97 2.07 4.18; Si(l) -1.75 -0.80 2.02; Si(l) -1.42 1.60 1.93; Si(l) 1.60 -0.81 1.85; Si(l) -0.07 -3.34 1.74; Si(l) 3.42 1.82 1.87"}}, "notes": ["The clean face's top is no saddle."], "doubts": ["Some of these results are doubtful; see the notes after them."], "notes_on_the_results": {"doubts": ["In rev-vdW-DF2 4 of 6 starts of MoBr4* on the clean face didn't stay as they were. The lowest of those became Mo* + 4 Br*, 1.16 eV below the given state, which may be short-lived.", "On PET-MAD 110 of 112 starts of MoBr4* on the clean face broke up, so it may split as it lands. Its state is only the lowest that stayed whole.", "Another path has a saddle in rev-vdW-DF2, at +0.12 eV from this top."]}, "run_times": ["a search for a fragment's layers with the learned potential PET-MAD (89 atoms): 1,412 s on 16 vCPUs (AMD EPYC).", "anneals by molecular dynamics, and relaxations with a learned potential, and not DFT (76 atoms): 113 s on one shared H100.", "relaxations with a learned potential, and not DFT (76 atoms): 1 s on one shared H100.", "rev-vdW-DF2 relaxation of a slab in our DFT code, 5 runs (76 atoms): 47 to 103 s each on 16 vCPUs (AMD EPYC, Intel Xeon).", "rev-vdW-DF2 single point on a slab in our DFT code, with a search for lower electronic states, 4 runs (76 to 81 atoms): 22 to 574 s each on 16 vCPUs (AMD EPYC, Intel Xeon).", "a search for a fragment's poses with the learned potential PET-MAD (81 atoms): 703 s on 16 vCPUs (AMD EPYC).", "a search for a step's saddles with the learned potential PET-MAD (81 atoms): 1,648 s on 16 vCPUs (Intel Xeon).", "rev-vdW-DF2 search for a saddle and its ends in our DFT code, with the learned potential PET-MAD choosing the steps (81 atoms): 4,980 s on 16 vCPUs (AMD EPYC).", "r²SCAN+rVV10 single point on a slab in our DFT code, with a search for lower electronic states, 2 runs (76 to 81 atoms): 166 to 851 s each on 16 vCPUs (AMD EPYC, Intel Xeon).", "optB88-vdW single point on a slab in our DFT code, with a search for lower electronic states, 2 runs (76 to 81 atoms): 41 to 1,229 s each on 16 vCPUs (AMD EPYC, Intel Xeon).", "RPBE single point on a slab in our DFT code, with a search for lower electronic states, 2 runs (76 to 81 atoms): 73 to 344 s each on 16 vCPUs (AMD EPYC, Intel Xeon).", "rev-vdW-DF2 force constants of an adsorbate by finite differences in our DFT code (81 atoms): 825 s on 16 vCPUs (AMD EPYC)."]}